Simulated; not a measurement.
{"material": "amorphous Ge₇S₅₅Te₃₈", "nominal_atomic_percent": {"Ge": 7.0, "S": 55.0, "Te": 38.0}, "how_its_cells_were_made": "A learned potential (a NEP) cooled 6 melts of about 100 atoms (starting temperature 1200 K) at 0.7 K/ps, under 0.3 GPa, and another, PET-MAD, annealed them. VASP, in r²SCAN+rVV10 without spin, then relaxed each glass's atoms and volume at 0 K. The melts were cooled under a load, which was chosen to bring six trial glasses near their measured densities. So fast a quench leaves more disorder than a real glass has, and the composition may really crystallise or unmix.", "cell": "Number 4 of 6. One cell's values scatter about the glass's.", "atoms_in_the_cell": {"Ge": 7, "S": 55, "Te": 38}, "structure": {"method": "A learned potential's quench, last relaxed in r²SCAN+rVV10 by our DFT code.", "cubic_cell_side_angstrom": 14.447, "positions_angstrom": {"Ge": [[2.4, 2.4, 9.14], [3.06, 13.61, 12.25], [5.15, 1.26, 13.58], [3.71, 4.96, 8.64], [5.84, 12.39, 14.28], [1.29, 14.12, 9.3], [3.51, 10.63, 6.45]], "S": [[3.2, 7.1, 9.09], [1.86, 8.99, 12.12], [4.5, 9.98, 9.42], [13.27, 7.74, 2.96], [5.85, 10.96, 1.59], [7.77, 6.31, 2.76], [9.08, 12.62, 2.02], [4.54, 5.18, 2.61], [3.27, 11.99, 4.7], [14.18, 13.39, 7.98], [6.98, 7.12, 10.04], [4.17, 6.7, 12.75], [3.13, 1.39, 0.19], [12.91, 3.67, 12.19], [10.25, 14.06, 5.53], [4.88, 0.26, 11.6], [12.1, 8.88, 9.95], [11.55, 10.37, 1.96], [0.63, 1.62, 10.23], [3.71, 12.01, 13.66], [8.13, 6.67, 6.38], [13.5, 11.46, 4.94], [2.82, 5.36, 13.56], [7.53, 11.33, 4.8], [10.14, 8.48, 4.5], [9.42, 13.94, 11.07], [0.87, 11.01, 1.99], [2.02, 3.96, 7.58], [7.44, 11.81, 12.84], [8.62, 10.43, 9.98], [9.86, 6.64, 5.32], [6.37, 9.24, 0.59], [4.03, 1.7, 3.34], [1.82, 0.82, 13.16], [9.27, 4.61, 11.36], [11.91, 3.4, 9.13], [1.56, 10.31, 7.54], [12.42, 8.69, 1.42], [14.01, 14.39, 1.27], [1.18, 5.5, 12.33], [5.62, 5.2, 7.63], [5.93, 3.31, 13.36], [6.4, 0.01, 0.5], [4.0, 7.04, 2.06], [13.32, 3.11, 4.82], [13.32, 2.98, 14.06], [3.84, 3.56, 10.37], [10.88, 10.85, 12.76], [8.11, 11.49, 6.74], [4.19, 8.78, 5.5], [3.12, 0.48, 8.27], [3.49, 8.56, 13.32], [4.92, 11.41, 8.01], [7.38, 2.02, 9.44], [1.9, 12.51, 10.72]], "Te": [[6.21, 5.8, 4.57], [9.55, 7.15, 14.37], [0.15, 9.62, 5.69], [13.01, 7.16, 8.5], [7.19, 13.57, 3.83], [9.81, 2.12, 3.25], [10.56, 6.6, 11.86], [12.85, 14.31, 12.34], [5.83, 14.19, 6.23], [10.53, 11.99, 6.73], [1.62, 13.27, 1.74], [12.65, 14.37, 3.36], [10.54, 4.96, 1.61], [13.22, 4.91, 1.11], [1.52, 7.1, 2.27], [13.51, 5.4, 5.46], [13.83, 1.32, 6.73], [7.14, 9.01, 11.43], [5.4, 2.26, 5.28], [10.79, 2.68, 11.51], [7.85, 14.13, 9.27], [8.15, 8.67, 2.91], [8.2, 3.45, 14.24], [2.58, 9.91, 3.51], [10.45, 14.41, 1.36], [11.64, 13.69, 9.99], [1.6, 6.31, 5.01], [10.02, 9.1, 8.63], [12.31, 12.15, 14.21], [8.33, 3.06, 7.41], [1.78, 2.5, 3.76], [8.89, 10.28, 14.19], [10.8, 5.31, 8.35], [5.33, 7.83, 8.24], [0.91, 0.04, 4.73], [7.31, 2.84, 2.39], [10.59, 1.48, 7.17], [0.13, 7.57, 13.07]]}}, "density": {"method": "The volume that VASP's r²SCAN+rVV10 gave after the learned potential's quench.", "known_error": "It was about 4% under the measured density in 32 chalcogenide glasses and films.", "g_per_cm3": 3.92}, "thermal_conductivity": {"method": "Calculated by the harmonic theory of Allen and Feldman, in r²SCAN+rVV10 without spin, by our plane-wave PAW DFT code. That relaxed the cell's atoms again at its volume, to 0.003 eV/Å, and found its force constants by perturbation theory, at 300 eV and Γ. They were interpolated to 4×4×4 wavevectors. The long-ranged forces of the Born charges are left out in this cell, where the filled and empty levels at that k-point, which may be a defect's, lie within 0.5 eV, and the levels there are smeared by 0.05 eV. A mode's diffusivity sums its couplings to the others by the heat flux, and we gave that sum's delta function a Gaussian's standard deviation of 0.43 meV, which is four spacings of the lower half of the modes. The modes have Bose–Einstein statistics, and the structure is frozen at every temperature. Anharmonicity, the long free paths of sound waves, any electrons' heat and a film's interfaces are left out.", "known_error": "It usually reads low, and it failed its check on changes. For about 35 chalcogenide glasses and films at room temperature, it gave a median of about 0.75 of the measured value, and 0.6 to 1.15 for eight in ten. Most bulk selenides read about 0.7, as did Ge₂Sb₂Te₅, the best-measured film, while one laboratory's films and two Te-rich glasses mostly read high. It followed the changes among bulk Ge–Ga–Se glasses, but among like tellurides it did worse than assuming none. Other temperatures are unchecked, and many such glasses soften or crystallise below 600 K.", "at_300_k_w_per_m_k": 0.141, "along_x_y_and_z_at_300_k_w_per_m_k": [0.128, 0.162, 0.134], "by_temperature_w_per_m_k": {"100 K": 0.13, "150 K": 0.137, "200 K": 0.139, "250 K": 0.14, "300 K": 0.141, "400 K": 0.142, "500 K": 0.142, "600 K": 0.143}}, "run_times": ["r²SCAN+rVV10 relaxation, perturbation theory and Allen–Feldman sums in our DFT code (100 atoms): 726 s on 16 vCPUs (AMD EPYC)."]}